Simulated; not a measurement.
{"formula": "YbPd2Sn", "space_group": "Fm-3m", "property": "orbital make-up of the electronic states", "method": {"name": "r²SCAN, with Löwdin's projections of the states", "program": "our DFT code", "known_error": "In our tests on 61 crystals, our DFT code and VASP agreed within 0.05 eV on a centre and 1 point on a share nine times in ten, but another choice of orbitals often changes a share by 10 to 60% of itself, and typically moves a centre by 0.1 eV, or by 0.3 for an early metal's d and 0.7 for a metal's p."}, "notes": ["Our DFT code projects the states on free atoms' orbitals, made orthogonal by Löwdin's method, and our own script averages over energy, so counts and shares are approximate.", "A shell's centre is the mean energy of the middle 80% of its filled states, over all its element's atoms, and its marks are the means around their 10% and 90% points. Its count includes its share of the bonds, so a formally empty shell has one too.", "Energies are from the Fermi level, and states are counted down to −12 eV, or −17 for Yb 5d, Sn 5s and Sn 5p. A shell may have gaps between its marks, so its centre is a mean and needn't be a level. Weight in a distant band can pull a mark far out, and the centre too.", "Densities of states are of both spins, and are converged to about 5%, except beside narrow peaks and in dips. Those at the Fermi level are averaged over about 0.1 eV, so beside a steep edge they take in its tail.", "The rest of the states lies in shells that aren't named, such as most elements' outer s, or in no orbital, as between the atoms. Most metals' empty p shells aren't projected on, so their neighbours' counts and shares take in part of that weight.", "The d shell of Yb is wide enough to take in part of the neighbours' states, so its weight in the filled states and at the Fermi level can be too high.", "These states are calculated without spin–orbit coupling, which would split Sn 5p and Yb 4f.", "The remaining notes are on the crystal's structure and ground state.", "A real form can lie above another if it is made at high pressure or temperature. DFT can also misrank two forms, as r²SCAN puts rutile above anatase, and hcp Co above bcc.", "r²SCAN binds trivalent Yb too weakly, by about 0.6 eV for each Yb atom beyond its usual error, and divalent YbCl₂ by 0.4, in our tests against measurement. It also puts Yb's filled 4f levels too high, which narrows the gap of a compound of divalent Yb or closes it.", "r²SCAN can give a metal moments that are too large, or that the real one lacks, and can choose the wrong order."], "caution": "The crystal's structure or ground state is in some doubt; see the notes after the results.", "structure": {"cell": {"a": 6.716}, "sites": [["Yb", "4a", 0, 0, 0], ["Pd", "8c", 0.25, 0.25, 0.25], ["Sn", "4b", 0.5, 0.5, 0.5]], "relaxed_in": "r²SCAN", "starting_structure": "a measured one from the Crystallography Open Database"}, "values": {"filled_shells": {"Yb 5d": {"electrons_per_atom": 2.0, "centre_eV": -3.53, "lower_mark_eV": -8.2, "upper_mark_eV": -0.5}, "Yb 4f": {"electrons_per_atom": 13.6, "centre_eV": -0.82, "lower_mark_eV": -1.2, "upper_mark_eV": -0.4}, "Pd 4d": {"electrons_per_atom": 9.3, "centre_eV": -3.16, "lower_mark_eV": -4.3, "upper_mark_eV": -1.8}, "Sn 5s": {"electrons_per_atom": 1.2, "centre_eV": -7.84, "lower_mark_eV": -9.0, "upper_mark_eV": -2.2}, "Sn 5p": {"electrons_per_atom": 2.7, "centre_eV": -3.09, "lower_mark_eV": -5.1, "upper_mark_eV": -0.4}}, "states_at_the_fermi_level_per_eV_per_atom": 1.55, "mean_states_per_eV_per_atom_in_ranges_from_the_fermi_level": {"−1.5 to 0 eV": 2.74, "−0.3 to 0 eV": 1.06, "0 to 0.3 eV": 0.73, "0 to 1.5 eV": 0.39}, "shares_at_the_fermi_level_percent": {"Yb 4f": 71, "Pd 4d": 9, "Sn 5p": 9, "Yb 5d": 7, "Sn 5s": 1, "the rest": 3}, "states_at_the_fermi_level_per_eV_per_atom_of_its_element": {"Yb 5d": 0.43, "Yb 4f": 4.42, "Pd 4d": 0.29, "Sn 5s": 0.038, "Sn 5p": 0.57}}, "ground_state": {"method": "r²SCAN", "program": "our DFT code", "energy_above_hull_meV_per_atom": 17, "magnetic_order": "ferromagnetic", "kind_of_order_is_decided_in_this_method": false}, "notes_on_the_results": {"notes": ["Within 1.5 eV of the Fermi level the density of states, per eV and atom and averaged over about 0.1 eV, is highest (9.55) at −0.90 eV. It stays above half of that from −1.03 to −0.78 eV. Within 1.5 eV of the Fermi level it is lowest (0.19) at the upper end of that range.", "The remaining notes are on the crystal's structure and ground state.", "Its volume ends 8% larger than in the measured structure from which it began, which is beyond the usual error.", "The crystal lies 17 meV per atom above another structure of this formula, one built by analogy with a form of HoPd₂Sn, in space group P6_3/mmc.", "The magnetic order is undecided, since the lowest states are too close to rank with confidence."]}, "run_times": {"this_property": ["Our DFT code, r²SCAN single point with density of states (4 atoms, 9×9×9 k-mesh, 17×17×17 k-mesh for the density of states, spin-polarised): 42 s on 4 vCPUs (AMD EPYC)."]}}